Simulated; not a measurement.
{"formula": "TlSr2RuO6", "space_group": "C2/m", "property": "magnetic ordering temperature, exchange couplings and magnons", "method": {"name": "r²SCAN fit to collinear orders' energies, with a classical Monte Carlo", "program": "The DFT code and UppASD 6.0.2", "known_error": "On insulators in our tests, it came within a quarter of the measured ordering temperature for 8 of 17, and was mostly too high."}, "notes": ["These values belong to the calculated collinear order, which may well not be the real one, and another order would have others.", "The couplings are from the energies of collinear orders, with the relaxed crystal held. 18 runs were made, in cells of up to 40 atoms. The k-meshes have 32 to 75 points. The order's distortion, which is averaged out of the structure, is left out of these runs too. It lowers the calculated order, so the model can understate that order's stability and its ordering temperature.", "The model leaves out anisotropy, which can hold a collinear order against a small gain.", "The Curie–Weiss temperature is much rougher than an ordering temperature, and can have the wrong sign where couplings compete.", "A coupling's neighbours are the number of such pairs that an atom of its first site has, on average.", "With the same couplings, quantum spins S would have mean-field and Curie–Weiss temperatures (S + 1)/S times as large as these classical ones.", "The values leave out spin–orbit coupling.", "The remaining notes are on the crystal's structure and ground state.", "The magnetic orders were compared without spin–orbit coupling, which is strong on Ru, and can change which is lowest.", "r²SCAN can choose the wrong magnetic order, or give one to a crystal that really has none."], "caution": "Some of these results are doubtful; see the notes after them.", "structure": {"cell": {"a": 9.894, "b": 5.728, "c": 5.855, "beta": 124.71}, "sites": [["Tl", "2a", 0, 0, 0], ["Sr", "4i", 0.2465, 0, 0.7347], ["Ru", "2d", 0, 0.5, 0.5], ["O", "4i", 0.2701, 0, 0.1796], ["O", "8j", 0.0526, 0.2622, 0.3228]], "relaxed_in": "r²SCAN", "starting_structure": "a calculated one, made by putting other elements into a structure from the Materials Project or the Crystallography Open Database and relaxing it with the learned potential PET-OMat"}, "values": {"neel_temperature_K": null, "mean_field_temperature_K": null, "curie_weiss_temperature_K": -54, "model_keeps_the_order": false, "magnon_bandwidth_meV": null, "mean_spins_with_what_they_induce_μB": {"Ru": 3.0}, "chief_couplings": [{"pair": "Ru–Ru", "distance_Å": 5.72, "neighbours": 2, "spins": "opposed", "J_meV": -4.91}, {"pair": "Ru–Ru", "distance_Å": 5.72, "neighbours": 4, "spins": "half opposed", "J_meV": 0.96}, {"pair": "Ru–Ru", "distance_Å": 5.83, "neighbours": 4, "spins": "half opposed", "J_meV": -1.35}, {"pair": "Ru–Ru", "distance_Å": 5.86, "neighbours": 2, "spins": "opposed", "J_meV": -1.3}]}, "ground_state": {"method": "r²SCAN", "program": "dft", "energy_above_hull_meV_per_atom": 16, "magnetic_order": "antiferromagnetic"}, "notes_on_the_results": {"notes": ["They are fitted to E = −Σ J e·e over pairs of unit vectors, so a positive J favours parallel spins. There are 6 couplings, out to 8.2 Å, which take in those of longer bonds. Of the couplings, 2 are too small to tell from none, and taken as none. The fit misses the energies by 0.26 meV per spin, where those energies span 14 meV per spin. So large a misfit could hide weak couplings that matter, so the results are rough.", "All of one atom's couplings add up to: Ru +12.4 meV. In such a sum each counts as positive where it favours this order. In the model, parallel spins lie 13 meV per spin above this order, with the structure held.", "Cooled in UppASD, the model ends in a spiral or canted state, 0.54 meV per spin below this order. That gain is 8.0% of the cooled state's energy. In that state the Ru–Ru pairs at 5.72 Å that are opposed in this order have a mean cosine of −0.32, and the Ru–Ru pairs at 5.83 Å that are parallel in this order have a mean cosine of −0.22.", "In a classical Monte Carlo (UppASD) the cooled state orders at 27 K, against 52 K in mean field. Since that state isn't the collinear order that was calculated, neither of its temperatures is given as a value.", "The remaining notes are on the crystal's structure and ground state.", "In its magnetic order, a distortion shifts atoms by up to 0.01 Å, which is averaged out in the structure that is given.", "Without a U, the gap in r²SCAN of a compound with moments on an open d shell can be several times too narrow."]}, "run_times": {"this_property": ["r²SCAN single point, 18 runs (spin-polarised): from 5 s (20 atoms, 64 k-points) to 26 s (40 atoms, 32 k-points) on 16 vCPUs, summing to 4.2 min.", "UppASD, classical Heisenberg Monte Carlo temperature scan with the model's ground state (2 spins and 12 couplings per cell, supercells of some thousands of spins): 30 s on 16 vCPUs (AMD EPYC).", "Together these used 75 vCPU-minutes."]}}